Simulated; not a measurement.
{"formula": "TeO2", "space_group": "Fdd2", "property": "Seebeck coefficient against doping and temperature", "of": {"carriers": "electrons"}, "method": {"name": "Boltzmann equation at a constant relaxation time, on HSE06's bands with spin–orbit coupling, as our own script fitted them to its levels and r²SCAN's", "program": "The DFT code and BoltzTraP2 26.3.1", "known_error": "In our only tests with gaps over 1 eV in r²SCAN, on three oxides and TiCoSb, whose gaps reach 2.2 eV, it fell short of all 14 measured coefficients, typically by a third."}, "notes": ["BoltzTraP2 interpolated the bands from 322 k-points that symmetry leaves distinct, and misses further points near the edges by about 1 meV.", "Each mass is that of one parabolic band with as many electrons and the same conductivity or Seebeck coefficient.", "The values without an axis are for grains of all orientations side by side.", "While one sign of carrier conducts, the coefficient depends on how the relaxation time changes with energy, and not on its length. The second set of values has scattering in proportion to the density of states, which in doped crystals missed measurements by more, nearly always falling short, and sometimes had the wrong sign.", "Doping only moves the Fermi level in the static crystal's bands, which is crude at 10²¹ per cm³. Phonon drag and polarons are left out, and whether the crystal can be so doped or so heated isn't calculated.", "The remaining notes are on the crystal's structure and ground state.", "The gap in r²SCAN is typically 20 to 30% too narrow, by our tests."], "values": {"net_doping_per_cm3": [1e+18, 1e+19, 1e+20, 1e+21], "seebeck_coefficient_microvolt_per_K": {"300 K": [-443, -250, -91, -51], "600 K": [-547, -351, -177, -98], "900 K": [-638, -441, -258, -141]}, "seebeck_coefficient_with_scattering_by_density_of_states_microvolt_per_K": {"300 K": [-393, -203, -55, 30], "600 K": [-479, -283, -101, 31], "900 K": [-538, -340, -151, 1]}, "seebeck_coefficient_by_axis_microvolt_per_K": {"a": {"300 K": [-444, -250, -90, -31], "600 K": [-540, -344, -166, -70], "900 K": [-618, -421, -236, -110]}, "b": {"300 K": [-443, -250, -90, -34], "600 K": [-540, -344, -165, -66], "900 K": [-614, -417, -232, -102]}, "c": {"300 K": [-443, -250, -93, -77], "600 K": [-563, -368, -202, -137], "900 K": [-680, -484, -304, -181]}}, "conductivity_over_relaxation_time_1e18_per_ohm_m_s": {"300 K": [0.04, 0.4, 3.8, 24], "600 K": [0.037, 0.37, 3.4, 22], "900 K": [0.03, 0.3, 2.8, 19]}, "conductivity_over_relaxation_time_by_axis_1e18_per_ohm_m_s": {"a": {"300 K": [0.039, 0.39, 3.7, 19], "600 K": [0.035, 0.35, 3.2, 17], "900 K": [0.027, 0.27, 2.4, 14]}, "b": {"300 K": [0.048, 0.48, 4.5, 23], "600 K": [0.043, 0.43, 3.9, 20], "900 K": [0.033, 0.32, 3.0, 17]}, "c": {"300 K": [0.034, 0.34, 3.2, 30], "600 K": [0.032, 0.32, 3.1, 29], "900 K": [0.03, 0.3, 3.0, 27]}}, "fermi_level_above_the_conduction_band_bottom_eV": {"300 K": [-0.07, 0.0, 0.1, 0.32], "600 K": [-0.2, -0.07, 0.07, 0.29], "900 K": [-0.36, -0.18, 0.01, 0.25]}, "conductivity_mass_in_electron_masses": {"300 K": [0.7, 0.7, 0.74, 1.2], "600 K": [0.76, 0.77, 0.82, 1.3], "900 K": [0.94, 0.95, 1.0, 1.4]}, "seebeck_mass_in_electron_masses": {"300 K": [0.68, 0.68, 0.69, 1.7], "600 K": [0.76, 0.76, 0.84, 1.8], "900 K": [1.0, 1.0, 1.1, 1.9]}, "highest_power_factor_over_relaxation_time_1e10_W_per_m_K2_s": {"300 K": 6.3, "600 K": 21, "900 K": 39}, "doping_at_that_power_factor_per_cm3": {"300 K": 1e+21, "600 K": 1e+21, "900 K": 1e+21}, "seebeck_coefficient_at_that_power_factor_microvolt_per_K": {"300 K": -51, "600 K": -98, "900 K": -141}, "with_a_coefficient_of_at_least_100_microvolt_per_K": {"highest_power_factor_over_relaxation_time_1e10_W_per_m_K2_s": {"300 K": 3.3, "600 K": 20}, "doping_at_that_power_factor_per_cm3": {"300 K": 5e+19, "600 K": 9e+20}, "seebeck_coefficient_at_that_power_factor_microvolt_per_K": {"300 K": -135, "600 K": -101}}, "gap_of_these_bands_eV": 4.35}, "structure": {"cell": {"a": 8.207, "b": 10.389, "c": 4.496}, "sites": [["Te", "8a", 0, 0, 0], ["O", "16b", 0.1015, 0.1879, 0.9641]], "relaxed_in": "r²SCAN", "starting_structure": "a calculated one from the Alexandria database"}, "ground_state": {"method": "r²SCAN", "program": "dft", "energy_above_hull_meV_per_atom": 15, "magnetic_order": "none"}, "notes_on_the_results": {"notes": ["The bands are r²SCAN's, corrected by a fit to HSE06's own levels at 64 k-points. Near the edges the fit misses a point that is left out of it by about 4 meV, on average.", "The bands have a gap of 4.35 eV, against a gap of 3.53 eV in r²SCAN with spin–orbit coupling.", "Within 0.3 eV of their bottom, the conduction bands have minima at Γ (one valley), at a point near k = (0.81, 0, 0) (2 valleys, in one spin–orbit branch, 0.25 eV higher) and at a point near k = (0.79, 0, 0) (2 valleys, in one spin–orbit branch, 0.26 eV higher). Here k is in the reciprocal axes of the conventional cell. Valleys with a barrier of under 15 meV between them count as one. Where the coupling parts the spins, a valley that is named for a point may lie beside it.", "The highest power factor is sought among the dopings of 10¹⁷ to 10²¹ per cm³ that give the coefficient the carriers' own sign, and leave the Fermi level within 0.5 eV of the gap. At 300, 600 and 900 K it is still rising at one of those limits. At 300 and 600 K its coefficient is under 100 μV/K in size, so the carriers' own conduction of heat would leave a poor thermoelectric.", "The remaining notes are on the crystal's structure and ground state.", "The crystal lies 15 meV per atom above another structure of this formula, a measured one (COD 1520934) in space group P2_12_12_1.", "Another structure of this formula, a measured one (COD 1530871) in space group P4_32_12, lies 14 meV per atom below the crystal."]}, "run_times": {"this_property": ["r²SCAN+SOC single point with band energies, 3 runs (6 atoms, 5×5×5 k-mesh): from 11 s (bands at 90 k-points) to 13 s (bands at 113 k-points) on 16 vCPUs (AMD EPYC), summing to 36 s.", "r²SCAN+SOC single point with band energies, 4 runs (6 atoms, 5×5×5 k-mesh): from 10 s (bands at 9 k-points) to 13 s (bands at 19 k-points) on 4 vCPUs (AMD EPYC), summing to 49 s.", "Gaussian-process model of a hybrid's correction to the bands, 3 runs: 1 to 2 s each on 4 vCPUs (AMD EPYC), summing to 5 s.", "HSE06+SOC single point with band energies, 2 runs (6 atoms, 75 k-points, light settings): 59 s (bands at 20 k-points) and 60 s (bands at 26 k-points) on 16 vCPUs (AMD EPYC).", "BoltzTraP2, band interpolation and Boltzmann transport (6 atoms, 10 bands, 322 irreducible k-points): 12 s on 4 vCPUs (AMD EPYC).", "BoltzTraP2, band interpolation and search for valleys (6 atoms, 10 bands, 322 irreducible k-points): 7 s on 4 vCPUs (AMD EPYC).", "Together these used 46 vCPU-minutes."]}}